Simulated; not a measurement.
{"formula": "Pd5Ag2Bi", "space_group": "I4/mmm", "property": "relaxed structure and formation energy", "method": {"name": "r²SCAN", "program": "dft", "known_error": "On alloys and other crystals with few anions or none in our tests, it missed measured formation enthalpies by 0.05 eV per atom and volumes by 1.5% on average. Its competing phases and elements may have used any of our builds. Put on one zero, their energies agreed within 0.13 meV per atom in nine of ten, but about one magnetic run in fifty ended in another state."}, "notes": ["A learned potential took the relaxation's first steps, and DFT finished it. No distortion of lower symmetry was looked for, except any that an order of spins or orbitals brings, so the crystal may be unstable against one.", "The values with spin–orbit coupling rest on a further run, with no atom moved. All the others leave it out. In our tests on four compounds of Pb, formation energies lay 0.12 eV per atom below measured enthalpies on average without the coupling, and 0.03 below with it.", "The hull is built from a list of measured and predicted phases of these elements, in the same method. Most of those were relaxed by a learned potential and then loosely by DFT, which in a few left the potential's cell as it was.", "In our tests the cohesive energies of 22 transition metals missed by 0.4 eV per atom on average, and a compound carries its elements' errors in proportion.", "Without spin–orbit coupling, which lowers free atoms of Tl, Pb, Bi and Po, the cohesive energy is too high.", "The states at the Fermi level are averaged over about 0.1 eV.", "A label such as Pd1 counts that element's sites, in the structure's order.", "The formation energy is relative to fcc Pd (ferromagnetic in r²SCAN, unlike the real metal; the moments lower that metal by about 10 meV per Pd atom), fcc Ag and rhombohedral Bi.", "Our list of phases has no other structure of this formula, so none was compared."], "values": {"formation_energy_eV_per_atom": -0.169, "energy_above_hull_meV_per_atom": 0, "cohesive_energy_eV_per_atom": 3.73, "band_gap_eV": 0.0, "states_at_fermi_level_per_eV_per_atom": 0.43, "unenhanced_sommerfeld_coefficient_mJ_per_K2_per_mol_of_atoms": 1.02, "density_g_per_cm3": 11.99, "volume_Å3_per_atom": 16.57, "magnetic_order": "none", "formation_energy_with_spin_orbit_eV_per_atom": -0.14, "band_gap_with_spin_orbit_eV": 0.0, "states_at_fermi_level_with_spin_orbit_per_eV_per_atom": 0.45, "dimensions_of_bonding": 3, "is_polar": false, "nearest_neighbours_Å": {"Pd–Ag": 2.81, "Pd–Bi": 2.85, "Pd–Pd": 2.85}, "neighbours": {"Pd1": "8 Pd at 2.85 Å and 4 Bi at 2.92 Å [cuboctahedron]", "Pd2": "4 Ag (2 at 2.81 and 2 at 2.83 Å), 6 Pd (2 at 2.85 and 4 at 2.92 Å) and 2 Bi at 2.85 Å [cuboctahedron]", "Ag": "8 Pd (4 at 2.81 and 4 at 2.83 Å) and 4 Ag at 2.92 Å [cuboctahedron]", "Bi": "12 Pd (8 at 2.85 and 4 at 2.92 Å) [cuboctahedron]"}, "shortest_distances_of_other_pairs_Å": {"Ag–Bi": 3.89}, "lowest_mixture_of_other_formulas": [{"formula": "Pd5Bi", "space_group": "C2/m", "share_of_atoms": 0.5, "formation_energy_eV_per_atom": -0.195, "structure_is_from": "Alexandria"}, {"formula": "PdAg3", "space_group": "P4/mmm", "share_of_atoms": 0.333, "formation_energy_eV_per_atom": -0.075, "structure_is_by_analogy": true}, {"formula": "Pd3Bi", "space_group": "Pmma", "share_of_atoms": 0.167, "formation_energy_eV_per_atom": -0.239, "structure_is_from": "the Materials Project"}], "energy_above_that_mixture_meV_per_atom": -7}, "structure": {"cell": {"a": 4.135, "c": 15.502}, "sites": [["Pd", "2a", 0, 0, 0], ["Pd", "8g", 0, 0.5, 0.1262], ["Ag", "4e", 0, 0, 0.2492], ["Bi", "2b", 0, 0, 0.5]], "relaxed_in": "r²SCAN", "before_relaxation": {"source": "a calculated one from the Alexandria database", "space_group": "I4/mmm", "cell": {"a": 4.17, "c": 15.716}, "sites": [["Pd", "2a", 0, 0, 0], ["Pd", "8g", 0, 0.5, 0.1256], ["Ag", "4e", 0, 0, 0.249], ["Bi", "2b", 0, 0, 0.5]]}}, "notes_on_the_results": {"notes": ["The relaxed crystal is itself among the listed phases, one from Alexandria.", "No lower state came from starting with parallel spins."]}, "run_times": {"relaxation_and_ground_state": ["The learned potential PET-MAD, first guess at the structure, which DFT may not use (8 atoms): 12 s on 4 vCPUs (Intel Xeon).", "r²SCAN single point, 5 runs (8 atoms): from 6 s (243 k-points, light settings) to 19 s (243 k-points, spin-polarised, light settings) on 4 vCPUs (Intel Xeon), summing to 59 s.", "r²SCAN relaxation (8 atoms, 400 k-points, 5 steps): 20 s on 4 vCPUs (Intel Xeon 6975P-C).", "r²SCAN single point with band energies (8 atoms, 400 k-points, bands at 172 k-points): 3 s on one H100 GPU.", "r²SCAN single point with density of states (8 atoms, 147 k-points, 1,176-point k-mesh for the density of states): 30 s on 4 vCPUs (Intel Xeon).", "r²SCAN+SOC single point with density of states (8 atoms, 147 k-points, 1,176-point k-mesh for the density of states): 27 s on 16 vCPUs (Intel Xeon).", "Together these used 15 vCPU-minutes and 3 s of an H100."]}}